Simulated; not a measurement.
{"defect": "a vacancy of O", "passivant": "H", "place": "1.9 Å into the amorphous SiO₂ from interface 1, orthorhombic Hf₀.₅Zr₀.₅O₂(100) under amorphous SiO₂", "stack": "orthorhombic Hf₀.₅Zr₀.₅O₂(100) on amorphous SiO₂", "series": ["the passivants of one O vacancy (at O254, a vacancy of O) in a stack of orthorhombic Hf₀.₅Zr₀.₅O₂(100) on amorphous SiO₂, by the passivant", "H at the O vacancy of amorphous SiO₂ in a stack of orthorhombic Hf₀.₅Zr₀.₅O₂(100) on amorphous SiO₂, by its depth at interface 1, orthorhombic Hf₀.₅Zr₀.₅O₂(100) under amorphous SiO₂"], "model": "The clean cell has 261 atoms and is 11.3 × 11.3 Å in the plane. It repeats 13 Å of orthorhombic Hf₀.₅Zr₀.₅O₂ and 13 Å of amorphous SiO₂, with no vacuum. The periodic stack has 13 Å of orthorhombic Hf₀.₅Zr₀.₅O₂(100), at its own lattice, and 13 Å of amorphous SiO₂, with two abrupt interfaces and no hydrogen. The crystal's longest axis is normal to the interfaces, so it is polarised along them, and not across them. The glass was melted and quenched between the crystal's faces, with springs to keep the crystal whole, on the learned potential NEP89, and then annealed on the learned potential PET-MAD, while a restraint kept the layers from polarising along the normal. This one was chosen from 8 that r²SCAN relaxed, by their energies, gaps, built-in fields and odd coordinations. It was made with Hf, of which Zr then replaced half, in an ordered pattern. r²SCAN aged it by keeping whichever of 252 local disturbances lowered it, and relaxed its atoms and its period. It is one model of many possible local structures.", "method": "Plane-wave PAW DFT in our DFT code, with waves that fade out about a cutoff of 510 eV and end at 561, the one k-point (¼, ¼, ¼) and 0.01 eV of Gaussian smearing. The meta-GGA r²SCAN and the screened hybrid HSE06 each relaxed all the atoms, at a fixed lattice. The learned potential PET-MAD, which knows no charge, relaxed 48 starts of the bare defect and 86 with the passivant, and proposed their forms. Rough neutral single points, and then the relaxed states' orbitals, suggested which charges could be stable with the Fermi level between about -0.5 and 7.0 eV on HSE06's scale below. No charge past ±4 was tried, nor past ±2 in a cell that differs from the clean one only by an O atom or an added H. r²SCAN relaxed the likeliest forms, and any that were built by rule, with the charge +2, +1 or 0 when bare and +3, +2, +1, 0 or −1 with the passivant. In each charge that the bare defect or the passivated one held, it also relaxed any new form among the lowest two that another learned potential found from those forms and 32 or more distortions. For the bare and the passivated defect that search had two rounds, whose starts and forms are counted together, repeats included. The second had more and other distortions, and handed up to twice as many forms to r²SCAN. HSE06 relaxed the lowest of them, and further starts. Each charge's lowest state was then solved again with a free spin and a search for lower electronic states. A charge counts only if it stays at the defect, and its periodic images are removed by this study's own solution of Komsa and Pasquarello's model for layered dielectrics. The single points are only of the charges that HSE06 holds. So small a cell can't show a shallow level. A layer's band edges are calculated apart, in the same functional on a k-mesh, and lined up by the potential at its inner atoms. They are the bulk material's, and lack a thin layer's confinement, though a monolayer's are those of the lone sheet. A crystal's have r²SCAN's shift from spin–orbit coupling, which nothing else has, and a glass's lie in the tails of its bands. No energy has vibrations or temperature.", "known_errors": "Against 10 measured activation energies of H₂'s reaction with dangling bonds and of the H's loss, with zero-point terms, HSE06 was 0.35 eV off on average (16% of their size). That missed our marks, but beat predicting no change between like cases. The others' mean misses were: HISS 0.36 eV (17%), r²SCAN 0.39 eV (18%). At the Si and Ge of a channel, its barriers counted from H₂ in the gas were on average 0.33 eV too low (21%), and its energies to free an H atom 0.48 eV too high (18%). Some of the measured barriers count from H₂ dissolved in the oxide, which could move that first error by 0.1 eV (6%) either way. Those are all in Si, SiGe, SiC or SiO₂, and no other material's, passivant's or step's energy was checked. r²SCAN's anharmonic X–H stretches were on average 2.6% from 12 measured ones, some of them on free surfaces. That failed our check, as it did no better between like cases than predicting no change. Against 10 measured levels of dangling bonds at Si and SiC under SiO₂, HSE06 was 0.58 eV off on average (28% of the gap). That failed our check, as it did no better between like cases than predicting no change. On Si its +1/0 levels were on average 0.31 eV too low (28%), and its 0/−1 levels 0.13 eV too high (12%). On SiC those of a C adatom over a second-layer C, which may not be the measured centre, were 2.01 eV too high (62%). Against 46 measured levels of main-group defects in bulk crystals, placed in the middle of such stacks' channels, HSE06 gave a value for 43, and was 0.13 eV off on average (7% of the gap). That missed our marks, but beat predicting no change between like cases. Against 24 measured levels of transition metals placed likewise, HSE06 was 0.18 eV off on average (13% of the gap). That passed our check. Against 9 measured levels in insulators, which are less surely assigned, HSE06 gave a value for 7, and was 0.54 eV off on average (8% of the insulator's calculated gap), mostly too low. That missed our marks, but beat predicting no change between like cases. Against 36 measured valence offsets at insulators, HSE06 was 0.73 eV off on average (36% of their size), mostly too low. That missed our marks, but beat predicting no change between like cases. HSE06's isotropic hyperfine couplings were a median of 22% from 9 measured ones. That missed our marks, but beat predicting no change between like cases. A 4×4 k-mesh moved r²SCAN's formation energies of seven defects by up to 0.03 eV (about 1%) in a stack on Si that is 12 Å wide, and a Si vacancy's by 0.18 eV (about 5%) in one of 11 Å. The search for forms had one round unless the method says two, and it can miss a lower one, above all in a glass. After one round, a harder search put some charge over 0.1 eV lower in r²SCAN in 18 of 70 random defects, by 0.55 eV on average (19% of those formation energies) and up to 1.3. After two, a third round did so in 8 of 50 others, by 0.47 eV on average (23% of those formation energies) and up to 1.0. A state with fewer than two unpaired electrons had our DFT code's light search for lower electronic states, and its standard one lowered none of 180 such states. In 139 defects, VASP's r²SCAN levels on the same structures differed by 0.02 eV on average (0.8% of the first layer's HSE06 gap). In 73 cases drawn at random, a wider search from another seed found a passivated form over 0.1 eV lower in r²SCAN for 21, by up to 3.44 eV (74% of its binding energy). In 69 cases, VASP's r²SCAN binding energy on the same structures differed by 0.03 eV on average (0.5%).", "notes": ["In HSE06's charge +3 the passivant has left the vacancy's neighbours, and bonds only to O214. That charge's energies and levels are those of the open vacancy with the passivant beside it.", "In HSE06's charge +1 the passivant has left the vacancy's neighbours, and bonds only to O135. That charge's energies and levels are those of the open vacancy with the passivant beside it.", "The lone interstitial: In HSE06's charge +1 it brings the new bond O124–H262. In HSE06's charge −1 it brings the new bonds Zr2–H262 and Si174–H262.", "Where a charge has rebonded, that goes into its binding and reaction energies too.", "Bare: In HSE06's charge +2 every held start rebonded, so that the defect left the site at which it was made, or spread into the glass. A level to a charge that stayed includes that rearrangement, which needn't be undone when the carrier returns.", "Bare: In r²SCAN charge +2 lies 0.37 eV lower, by its relaxation alone, once the defect has moved to a site nearby, which isn't counted here.", "Bare: In charge +2 the atoms ended in different forms in HSE06 and r²SCAN, so part of their difference is one of structure.", "Bare: The defect may have further levels in its own layer's wider gap, since a charge whose orbital lies in the bands of orthorhombic Hf₀.₅Zr₀.₅O₂ can't be kept on it here.", "With the passivant: In r²SCAN charge +3 lies 0.47 eV lower, by its relaxation alone, once the defect has moved to a site nearby, which isn't counted here.", "With the passivant: The defect may have further levels in its own layer's wider gap, since a charge whose orbital lies in the bands of orthorhombic Hf₀.₅Zr₀.₅O₂ can't be kept on it here.", "With the passivant: At a level outside the gap of orthorhombic Hf₀.₅Zr₀.₅O₂, one of the two charges would in time give its carrier to those bands. It stays at the defect here, since this thin cell's gap is wider or its own atoms hold it.", "The interstitial H that some binding energies count from isn't at the named place in every charge. In HSE06 its charge +1 lies 0.4 Å into the orthorhombic Hf₀.₅Zr₀.₅O₂ and its charge −1 lies 0.4 Å into the amorphous SiO₂.", "Bare: In HSE06's charge +2 the atoms that have moved or rebonded reach nearly or right across the cell, so that form may need its own periodic images. "], "conventions": "Edges, levels and orbitals count from each functional's own valence edge of orthorhombic Hf₀.₅Zr₀.₅O₂, where that layer comes nearest to the bare defect, though a lone interstitial inside that layer counts from the edge at its own place. A built-in field makes that edge vary with depth, which moves any energy that changes the charge. A binding energy is what it takes to remove the passivant, and a reaction energy is negative where passivation gives energy off. An energy at an edge or at mid-gap has the Fermi level there in orthorhombic Hf₀.₅Zr₀.₅O₂, and each defect in its lowest held charge. Atoms keep their numbers in the clean stack, added ones follow those, and z runs across the layers. Each near atom is at its periodic image nearest the defect, so a bond may cross the cell's edge. An IAO charge is an atom's charge in our DFT code's intrinsic atomic orbitals.", "band_edges_eV": {"HSE06": {"orthorhombic Hf₀.₅Zr₀.₅O₂": {"valence": 0.0, "conduction": 5.57}, "amorphous SiO₂": {"valence": -0.52, "conduction": 6.95}}, "HISS": {"orthorhombic Hf₀.₅Zr₀.₅O₂": {"valence": 0.0, "conduction": 6.44}, "amorphous SiO₂": {"valence": -0.56, "conduction": 7.98}}, "TASK": {"orthorhombic Hf₀.₅Zr₀.₅O₂": {"valence": 0.0, "conduction": 5.2}, "amorphous SiO₂": {"valence": -0.51, "conduction": 7.99}}, "r²SCAN": {"orthorhombic Hf₀.₅Zr₀.₅O₂": {"valence": 0.0, "conduction": 4.45}, "amorphous SiO₂": {"valence": -0.42, "conduction": 5.94}}, "G₀W₀ from HSE06, in the bulk crystal, on HSE06's scale, with no like correction to the defect's levels": {"known_error": "G₀W₀'s edges aren't shown to be better than the hybrids'. It has no vertex terms or vibrations, its gap of Si is 1.41 eV, or 26% over the 1.12 measured at room temperature, and a start from r²SCAN made seven crystals' gaps 6 to 15% narrower.", "orthorhombic Hf₀.₅Zr₀.₅O₂": {"valence": -0.77, "conduction": 5.62}}}, "binding_energy_eV": {"against a free H atom": {"with both in charge +1": {"HSE06": 5.11, "HISS": 5.13, "r²SCAN": 5.18}, "with both in charge 0": {"HSE06": 0.5, "HISS": 0.52, "r²SCAN": 0.69}, "at the valence edge": {"HSE06": 4.84, "HISS": 5.43, "r²SCAN": 4.48}, "at mid-gap": {"HSE06": 3.48, "HISS": 3.74, "r²SCAN": 3.29}, "at the conduction edge": {"HSE06": 3.55, "HISS": 3.78, "r²SCAN": 3.34}}, "against interstitial H, as found at one place 2.8 Å into the amorphous SiO₂": {"at the valence edge, where HSE06 gives that the charge +1": {"HSE06": -0.43, "r²SCAN": -0.04}, "at mid-gap, where HSE06 gives that the charge +1": {"HSE06": 0.99, "r²SCAN": 0.98}, "at the conduction edge, where HSE06 gives that the charge −1": {"HSE06": 0.51, "r²SCAN": 0.55}}}, "reaction_energy_at_mid-gap_eV": {"exchanging atoms with H₂ molecules": {"HSE06": -1.22, "HISS": -1.48, "r²SCAN": -0.95}}, "effect on the gap of orthorhombic Hf₀.₅Zr₀.₅O₂": {"bare, it has a deep level in the gap, with a charge that has rebonded; with the passivant, it has a deep level in the gap, but in charge +3 and +1 the passivant has left the vacancy": ["HSE06", "HISS", "TASK"], "bare, it has a deep level in the gap; with the passivant, it has a deep level in the gap, but in charge +3 and +1 the passivant has left the vacancy": ["r²SCAN"]}, "lowest_held_charges_as_the_Fermi_level_rises_through_that_gap": {"bare": {"HSE06": ["+2", "0"], "HISS": ["+2", "0"], "TASK": ["+2", "0"], "r²SCAN": ["+2", "0"]}, "passivated": {"HSE06": ["+3", "+1", "−1"], "HISS": ["+3", "+1", "−1"], "TASK": ["+3", "+1", "−1"], "r²SCAN": ["+3", "+1", "−1"]}}, "charge_transition_levels_eV": {"bare": {"+2/+1, which are never the lowest together in HSE06": {"HSE06": 3.71, "HISS": 4.2, "TASK": 3.76, "r²SCAN": 2.37}, "+2/0": {"HSE06": 2.43, "HISS": 3.02, "TASK": 2.0, "r²SCAN": 1.35}, "+1/0, which are never the lowest together in HSE06": {"HSE06": 1.15, "HISS": 1.84, "TASK": 0.24, "r²SCAN": 0.33}}, "passivated": {"+3/+1": {"HSE06": 1.72, "HISS": 2.25, "TASK": 1.23, "r²SCAN": 0.84}, "+1/0, which are never the lowest together in HSE06": {"HSE06": 5.76, "HISS": 6.45, "TASK": 5.15, "r²SCAN": 4.82}, "+1/−1": {"HSE06": 4.14, "HISS": 4.81, "TASK": 3.55, "r²SCAN": 3.31}, "0/−1, which are never the lowest together in HSE06": {"HSE06": 2.52, "HISS": 3.18, "TASK": 1.94, "r²SCAN": 1.81}}}, "agreement_of_the_functionals": {"spread_of_the_binding_energy_at_mid-gap": "0.45 eV, or 13% of HSE06's binding energy", "all_give_the_reaction_with_the_elements_one_sign": true}, "bare_at_mid-gap_in_HSE06": [{"charge": "0", "net_spin_moment_mu_B": 0, "atoms": [{"atom": "Si169", "bonds_angstrom": {"O233": 1.626, "O214": 1.639, "O242": 1.702, "Si162": 2.403}, "bond_angles_degrees": [98.2, 98.5, 103.7, 105.0, 113.9, 132.4], "iao_charge": 1.29, "iao_charge_in_the_clean_stack": 1.77}, {"atom": "Si162", "bonds_angstrom": {"O235": 1.62, "O209": 1.625, "O210": 1.632, "Si169": 2.403}, "bond_angles_degrees": [105.0, 108.0, 108.4, 110.3, 112.1, 113.0], "iao_charge": 1.43, "iao_charge_in_the_clean_stack": 1.83}], "distances_across_the_defect_angstrom": {"Si169–Si162": 2.4}, "new_bonds_angstrom": {"Si162–Si169": 2.4}, "largest_move_of_a_host_atom_angstrom": {"within 5 Å": 0.53, "beyond": 0.3}, "included_correction_for_periodic_images_eV": 0.0}], "passivated_in_HSE06": [{"charge": "+3", "net_spin_moment_mu_B": 0, "atoms": [{"atom": "H262", "bonds_angstrom": {"O214": 0.976}, "iao_charge": 0.43}, {"atom": "Si169", "bonds_angstrom": {"O242": 1.575, "O233": 1.615, "O119": 1.627, "O214": 1.637}, "bond_angles_degrees": [104.4, 104.9, 110.3, 111.4, 112.5, 112.8], "iao_charge": 1.73, "iao_charge_in_the_clean_stack": 1.77}, {"atom": "Si162", "bonds_angstrom": {"O202": 1.601, "O209": 1.619, "O235": 1.628, "O210": 1.629}, "bond_angles_degrees": [103.3, 104.5, 107.0, 107.7, 112.8, 121.6], "iao_charge": 1.82, "iao_charge_in_the_clean_stack": 1.83}, {"atom": "Zr35", "bonds_angstrom": {"O83": 2.031, "O92": 2.079, "O71": 2.081, "O103": 2.082, "O58": 2.101, "O63": 2.283}, "iao_charge": 1.62, "iao_charge_in_the_clean_stack": 1.61}, {"atom": "O119", "bonds_angstrom": {"Si169": 1.627, "Hf50": 2.085, "Zr44": 2.764}, "bond_angles_degrees": [79.5, 118.7, 142.3], "iao_charge": -0.9, "iao_charge_in_the_clean_stack": -0.84}, {"atom": "Hf39", "bonds_angstrom": {"O90": 1.955, "O71": 2.034, "O128": 2.122, "O105": 2.155, "O70": 2.232, "O97": 2.283}, "iao_charge": 1.59, "iao_charge_in_the_clean_stack": 1.57}, {"atom": "Zr44", "bonds_angstrom": {"O126": 2.038, "O97": 2.074, "O250": 2.087, "O103": 2.094, "O233": 2.228, "O145": 2.333, "O119": 2.764}, "iao_charge": 1.66, "iao_charge_in_the_clean_stack": 1.64}, {"atom": "O242", "bonds_angstrom": {"Si169": 1.575, "Si154": 1.621}, "bond_angles_degrees": [129.6], "iao_charge": -0.9, "iao_charge_in_the_clean_stack": -0.88}], "distances_across_the_defect_angstrom": {"Si169–Si162": 4.65}, "new_bonds_angstrom": {"Zr44–O145": 2.33, "Hf48–O97": 2.77, "Hf49–O250": 2.23, "Hf50–O137": 2.26, "O119–Si169": 1.63, "Si162–O202": 1.6, "Si186–O244": 1.78, "O214–H262": 0.98}, "broken_bonds_angstrom": {"Zr35–O119": 3.17, "Hf39–O119": 3.61, "Zr44–O242": 3.36, "Hf46–O103": 3.03, "Hf50–O214": 3.69, "Hf50–O242": 3.69, "Si186–O202": 3.05}, "largest_move_of_a_host_atom_angstrom": {"within 5 Å": 1.33, "beyond": 0.64}, "included_correction_for_periodic_images_eV": 0.37}, {"charge": "+1", "net_spin_moment_mu_B": 0, "atoms": [{"atom": "H262", "bonds_angstrom": {"O135": 0.963}, "iao_charge": 0.42}, {"atom": "Si169", "bonds_angstrom": {"O233": 1.623, "O214": 1.645, "O242": 1.706, "Si162": 2.405}, "bond_angles_degrees": [95.7, 100.1, 104.6, 105.8, 114.6, 131.8], "iao_charge": 1.28, "iao_charge_in_the_clean_stack": 1.77}, {"atom": "Si162", "bonds_angstrom": {"O235": 1.621, "O209": 1.624, "O210": 1.628, "Si169": 2.405}, "bond_angles_degrees": [105.0, 107.9, 108.8, 109.3, 112.5, 113.4], "iao_charge": 1.44, "iao_charge_in_the_clean_stack": 1.83}], "distances_across_the_defect_angstrom": {"Si169–Si162": 2.41}, "new_bonds_angstrom": {"O135–H262": 0.96, "Si162–Si169": 2.41}, "largest_move_of_a_host_atom_angstrom": {"within 5 Å": 0.55, "beyond": 0.32}, "included_correction_for_periodic_images_eV": 0.08, "near_atoms_angstrom": {"Si169": [0.65, -0.36, -1.19], "Si162": [0.22, -1.18, 1.03], "O214": [-0.09, 0.81, -2.09], "O210": [-1.36, -1.19, 1.43], "O209": [1.02, -0.26, 2.11], "O242": [2.24, 0.21, -1.44], "O233": [0.66, -1.67, -2.14], "O213": [-2.21, 1.88, 0.7], "O194": [-0.07, 2.07, 2.19], "O235": [0.68, -2.73, 1.09], "O135": [1.16, 2.8, -0.85], "Si185": [0.3, 0.79, 3.12], "O141": [3.31, -0.72, 0.68], "H262": [0.47, 3.43, -0.61], "Si154": [3.58, 0.43, -0.41], "Si182": [-2.04, -0.91, 2.88], "Si181": [-1.53, 2.71, 1.93], "Si165": [-3.1, 2.0, -0.64], "O190": [-2.14, 2.65, -1.79]}}, {"charge": "0", "net_spin_moment_mu_B": 1, "atoms": [{"atom": "H262", "bonds_angstrom": {"Si169": 1.478}, "iao_charge": -0.09}, {"atom": "Si169", "bonds_angstrom": {"H262": 1.478, "O233": 1.627, "O214": 1.647, "O242": 1.688}, "bond_angles_degrees": [96.8, 99.0, 100.6, 101.7, 119.7, 133.5], "iao_charge": 1.37, "iao_charge_in_the_clean_stack": 1.77}, {"atom": "Si162", "bonds_angstrom": {"O235": 1.606, "O209": 1.629, "O210": 1.639}, "bond_angles_degrees": [106.4, 107.1, 117.3], "iao_charge": 1.43, "iao_charge_in_the_clean_stack": 1.83}], "distances_across_the_defect_angstrom": {"Si169–Si162": 2.78}, "new_bonds_angstrom": {"Si169–H262": 1.48}, "largest_move_of_a_host_atom_angstrom": {"within 5 Å": 0.46, "beyond": 0.27}, "hirshfeld_spins": {"Si162": 0.45, "Si169": 0.16, "H262": 0.1}, "hyperfine_couplings_MHz": [{"atom": "Si162", "isotope": "Si-29", "isotropic": -932.5, "principal_values": [-1033.1, -882.7, -881.7]}, {"atom": "H262", "isotope": "H-1", "isotropic": 246.7, "principal_values": [238.7, 244.9, 256.6]}, {"atom": "O235", "isotope": "O-17", "isotropic": -91.0, "principal_values": [-105.5, -84.4, -83.1]}, {"atom": "Si169", "isotope": "Si-29", "isotropic": 52.3, "principal_values": [36.2, 58.1, 62.5]}], "localised_orbitals": [{"eV": 2.26, "spin": "up", "filling": 1.0, "share_on_the_near_atoms": 0.95, "largest_shares": {"Si162": 0.4, "H262": 0.17, "Si169": 0.08, "O233": 0.07}}, {"eV": 5.15, "spin": "down", "filling": 0.0, "share_on_the_near_atoms": 0.92, "largest_shares": {"Si162": 0.38, "H262": 0.17, "Si169": 0.11, "O233": 0.06}}], "included_correction_for_periodic_images_eV": 0.0}, {"charge": "−1", "net_spin_moment_mu_B": 0, "atoms": [{"atom": "H262", "bonds_angstrom": {"Si169": 1.51}, "iao_charge": -0.15}, {"atom": "Si169", "bonds_angstrom": {"H262": 1.51, "O233": 1.636, "O214": 1.652, "Si162": 2.357}, "bond_angles_degrees": [92.6, 99.0, 102.2, 105.1, 109.6, 139.4], "iao_charge": 1.01, "iao_charge_in_the_clean_stack": 1.77}, {"atom": "Si162", "bonds_angstrom": {"O235": 1.624, "O209": 1.627, "O210": 1.641, "Si169": 2.357}, "bond_angles_degrees": [99.3, 103.9, 107.3, 107.7, 112.2, 123.9], "iao_charge": 1.42, "iao_charge_in_the_clean_stack": 1.83}, {"atom": "O242", "bonds_angstrom": {"Si154": 1.645, "Zr44": 2.22, "Hf50": 2.26}, "bond_angles_degrees": [106.4, 120.8, 124.0], "iao_charge": -0.89, "iao_charge_in_the_clean_stack": -0.88}], "distances_across_the_defect_angstrom": {"Si169–Si162": 2.36}, "new_bonds_angstrom": {"Si162–Si169": 2.36, "Si169–H262": 1.51}, "broken_bonds_angstrom": {"Si169–O242": 2.67}, "largest_move_of_a_host_atom_angstrom": {"within 5 Å": 0.8, "beyond": 0.23}, "localised_orbitals": [{"eV": 0.72, "spin": "both", "filling": 1.0, "share_on_the_near_atoms": 0.9, "largest_shares": {"H262": 0.19, "Si169": 0.18, "Si162": 0.17, "O233": 0.07}}], "included_correction_for_periodic_images_eV": 0.04}], "hydrogen's_vibrations_in_r²SCAN": {"charge": "+1", "stretches_with_only_that_bond's_atoms_moving_per_cm": [{"bond": "O135–H262", "length_angstrom": 0.966, "with_H": {"harmonic": 3740, "anharmonic_fundamental": 3560}, "with_D": {"harmonic": 2723, "anharmonic_fundamental": 2627}}], "harmonic_modes_of_its_H_with_all_other_atoms_held_per_cm": [462, 793, 3632], "their_zero_point_energy_eV": {"H": 0.303, "D": 0.214}}, "higher_forms_with_the_passivant": {"charge +3": {"r²SCAN": [{"eV_higher": 0.5, "net_spin_moment_mu_B": 0, "new_bonds_angstrom": {"Zr44–O145": 2.32, "Hf49–O250": 2.28, "Hf50–O137": 2.33, "O119–Si169": 1.65, "Si162–O202": 1.6, "Si186–O244": 1.79, "O233–H262": 0.98}, "broken_bonds_angstrom": {"Zr35–O119": 3.18, "Hf39–O119": 3.52, "Zr44–O242": 3.28, "Hf46–O103": 3.0, "Hf50–O214": 3.43, "Hf50–O242": 3.72, "Si186–O202": 2.94}}]}, "charge +1": {"r²SCAN": [{"eV_higher": 0.57, "net_spin_moment_mu_B": 0, "new_bonds_angstrom": {"Si162–Si169": 2.4, "O225–H262": 0.97}}, {"eV_higher": 1.04, "net_spin_moment_mu_B": 0, "new_bonds_angstrom": {"Si162–O202": 1.61, "Si169–H262": 1.45, "Si186–O244": 1.75}, "broken_bonds_angstrom": {"Si186–O202": 3.03}}, {"eV_higher": 1.22, "net_spin_moment_mu_B": 0, "new_bonds_angstrom": {"O141–H262": 1.05, "Si162–Si169": 2.38}}, {"eV_higher": 1.4, "net_spin_moment_mu_B": 0, "new_bonds_angstrom": {"Si162–O202": 1.75, "Si169–H262": 1.46}}, {"eV_higher": 1.69, "net_spin_moment_mu_B": 0, "new_bonds_angstrom": {"Si162–Si169": 2.38, "O210–H262": 0.97}}, {"eV_higher": 1.78, "net_spin_moment_mu_B": 0, "new_bonds_angstrom": {"Si162–H262": 1.68, "Si169–H262": 1.55}}, {"eV_higher": 1.98, "net_spin_moment_mu_B": 0, "new_bonds_angstrom": {"Hf50–O137": 2.27, "O119–Si169": 1.68, "Si162–H262": 1.45}, "broken_bonds_angstrom": {"Zr44–O242": 2.91}}]}, "charge 0": {"r²SCAN": [{"eV_higher": 0.21, "net_spin_moment_mu_B": 1, "new_bonds_angstrom": {"Si162–H262": 1.48}}, {"eV_higher": 0.92, "net_spin_moment_mu_B": 1, "new_bonds_angstrom": {"Si169–H262": 1.45}}]}, "charge −1": {"r²SCAN": [{"eV_higher": 0.85, "net_spin_moment_mu_B": 0, "new_bonds_angstrom": {"Si162–Si169": 2.37, "Si169–H262": 1.49}, "broken_bonds_angstrom": {"Hf46–O98": 2.85}}]}}, "charges_tried_and_not_held_with_the_passivant": {"HSE06": {"+2": "the charge or a change of bonds went elsewhere in the stack"}, "r²SCAN": {"+2": "an electron lay in the stack's own empty states, wholly or in part"}}, "run_times": ["r²SCAN relaxation in our DFT code, 73 runs (260 to 262 atoms): 140 to 2,816 s each on 16 vCPUs (AMD EPYC, AMD EPYC 9755, Intel Xeon, Intel Xeon 6975P-C).", "search of the defect's forms with the learned potential PET-MAD, 6 runs (260 to 262 atoms): 276 to 778 s each on 16 vCPUs (AMD EPYC, Intel Xeon).", "r²SCAN single point with a search for lower states in our DFT code, 11 runs (260 to 262 atoms): 239 to 517 s each on 16 vCPUs (AMD EPYC, Intel Xeon, Intel Xeon 6975P-C).", "r²SCAN rough single points on the proposed forms in our DFT code, 14 runs (260 to 262 atoms): 50 to 872 s each on 16 vCPUs (AMD EPYC, AMD EPYC 9755, Intel Xeon, Intel Xeon 6975P-C).", "relaxations with a learned potential, and not DFT, 19 runs (260 to 262 atoms): 6 to 24 s each on one shared H100.", "HSE06 relaxation in our DFT code, 7 runs (260 to 262 atoms): 552 to 1,864 s each on 16 vCPUs (AMD EPYC, Intel Xeon).", "HSE06 single point with a search for lower states in our DFT code, 4 runs (261 to 262 atoms): 48 to 51 s each on one H200.", "HSE06 relaxation in our DFT code, 3 runs (260 to 261 atoms): 21 to 38 s each on one H100.", "HSE06 single point with a search for lower states in our DFT code, 7 runs (260 to 261 atoms): 48 to 64 s each on one H100.", "HISS single point with a search for lower states in our DFT code, 8 runs (260 to 261 atoms): 64 to 83 s each on one H100.", "TASK single point with a search for lower states in our DFT code, 7 runs (260 to 261 atoms): 17 to 24 s each on one H100.", "TASK single point with a search for lower states in our DFT code (261 atoms): 261 s on 16 vCPUs (AMD EPYC).", "r²SCAN relaxation in our DFT code, 3 runs (261 atoms): 16 to 32 s each on one H100.", "r²SCAN single point with a search for lower states in our DFT code (261 atoms): 17 s on one H100.", "HSE06 relaxation in our DFT code, 3 runs (261 atoms): 785 to 4,933 s each on 32 vCPUs (AMD EPYC, Intel Xeon).", "r²SCAN displacements of hydrogen in our DFT code (261 atoms): 913 s on 16 vCPUs (Intel Xeon 6975P-C).", "HSE06 relaxation in our DFT code (262 atoms): 53 s on one H200."]}